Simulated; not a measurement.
{"material": "amorphous Ta₀.₈Nd₀.₂O₂.₃ on GaN", "family": "amorphous insulators on GaN and silicon carbide", "design": {"channel": "GaN", "host": "Ta", "guest": "Nd", "share": 0.2, "nitrogen": 0}, "what": "one cell of amorphous Ta₀.₈Nd₀.₂O₂.₃", "formula": "Nd6Ta24O69", "method": "Quenched from the melt with the learned potential PET-MAD, which also gave the vibrations, and relaxed with its cell in r²SCAN (our DFT code). The gap with vibrations is from one snapshot, so its difference from the gap at rest is noisy. A gap is at Γ. It passes over one filled level for every 20 anions, and up to as many empty ones that are spread over fewer than ten atoms. The optical permittivity is from r²SCAN in VASP.", "check_against_measurements": {"summary": "Barriers for holes were compared with 18 photoemission values from three groups, mostly of simple oxides on GaN. A change of insulator within one group's values was 0.63 eV off, against 1.03 eV for predicting no change, but among the metal oxides alone it was hardly better than predicting no change. Barriers for electrons failed the same check (1.6 eV off, no better than no change), and oxynitrides, the interface's own dipole and the other properties are unchecked.", "properties": {"barrier for holes": {"bar": "missed, with an error in a change of 0.63 eV, where 0.5 was allowed and predicting no change gives 1.03", "least_change_taken_as_resolved": "0.65 eV"}}, "failed": {"barrier for electrons": "an error in a change of 1.63 eV, against a bar of 0.50 and 1.60 for predicting no change"}}, "known_limit": "Against 12 measured cases on GaN and SiC, ten of this method's conduction edges were within about 0.8 eV, as often high as low. MgO's was about 3 eV too low, and that of an oxide of Al and Ti 1.5 eV too high. So a change in the barrier for electrons between insulators was no better than predicting none. Where our DFT code holds a lanthanide's 4f shell in the core, it uses pslibrary's PAW files with an added f projector. That projector was set by agreement with VASP, so a repeat in VASP isn't wholly independent.", "caveats": ["The learned potential treated Nd as La. DFT has Nd with its 4f shell in the core, so the edges leave out any 4f levels.", "By our own rule, a cell is partly crystallised if its cations' strongest Bragg peak is over half a perfect crystal's. Glassy ones have 0.15 to 0.4 of it, and some lie between.", "The hybrid's gaps of these glasses can miss those of real films by about 2 eV either way. Silica's is 9.9 eV against a measured 8.9 (Afanas'ev and Stesmans, 2000), and MgO's barriers on GaN are 2.3 eV for holes and 0.1 for electrons, against a measured 1.2 and 2.8 (Supardan and colleagues, 2019)."], "quench_ps": 13.8, "partly_crystallised": false, "density_g_cm3": 7.309, "optical_permittivity_zz": 3.96, "gap_ev": {"r2scan": 4.018, "hse06": 5.081, "dielectric_dependent_pbe0": 5.874, "dielectric_dependent_pbe0_with_vibrations": 5.854}, "cations": {"Nd": {"anions_around": 7.667, "median_bond_angstrom": 2.468}, "Ta": {"anions_around": 5.5, "median_bond_angstrom": 1.952}}, "largest_force_left_ev_angstrom": 0.052, "structure_from_learned_potential": {"lattice_angstrom": [[11.432, 0.0, 0.0], [0.0, 11.432, 0.0], [0.0, 0.0, 11.432]], "sites_fractional": [["Nd", 0.7915, 0.3714, 0.8699], ["O", 0.3534, 0.2916, 0.2643], ["O", 0.3666, 0.8987, 0.506], ["O", 0.01, 0.2926, 0.8407], ["Ta", 0.21, 0.9618, 0.8279], ["Ta", 0.5351, 0.6838, 0.2313], ["Ta", 0.4267, 0.7978, 0.9854], ["Ta", 0.3054, 0.2395, 0.1018], ["O", 0.9426, 0.1712, 0.2289], ["O", 0.1647, 0.8181, 0.1521], ["O", 0.1053, 0.7914, 0.4612], ["Ta", 0.5159, 0.4783, 0.7615], ["O", 0.9519, 0.9547, 0.5516], ["O", 0.6217, 0.9083, 0.7357], ["O", 0.626, 0.58, 0.848], ["Ta", 0.9713, 0.8731, 0.4111], ["Ta", 0.1979, 0.6481, 0.4591], ["O", 0.0799, 0.0482, 0.7582], ["Nd", 0.3067, 0.9402, 0.3117], ["O", 0.7218, 0.4664, 0.0431], ["O", 0.6045, 0.5337, 0.2311], ["O", 0.3741, 0.4909, 0.8282], ["O", 0.4197, 0.1504, 0.035], ["O", 0.0511, 0.5633, 0.4416], ["O", 0.011, 0.7514, 0.9476], ["Nd", 0.7847, 0.3192, 0.2153], ["O", 0.5485, 0.9095, 0.0229], ["O", 0.1063, 0.9777, 0.975], ["Ta", 0.027, 0.868, 0.0593], ["Ta", 0.9279, 0.0385, 0.6933], ["Nd", 0.2057, 0.6081, 0.8013], ["O", 0.1132, 0.2958, 0.3907], ["O", 0.3237, 0.0221, 0.7214], ["O", 0.8923, 0.4161, 0.6708], ["Ta", 0.5461, 0.5402, 0.4903], ["Ta", 0.7098, 0.0647, 0.446], ["O", 0.9795, 0.1838, 0.6018], ["Ta", 0.0209, 0.3185, 0.6802], ["O", 0.2401, 0.4964, 0.385], ["O", 0.2136, 0.1167, 0.194], ["Ta", 0.2555, 0.6719, 0.1648], ["O", 0.6006, 0.3487, 0.8027], ["O", 0.3824, 0.3844, 0.071], ["O", 0.9258, 0.4409, 0.3031], ["O", 0.0891, 0.0178, 0.3658], ["O", 0.326, 0.1324, 0.4876], ["Ta", 0.0855, 0.4495, 0.305], ["O", 0.5531, 0.0319, 0.4643], ["O", 0.8695, 0.9278, 0.0476], ["O", 0.4039, 0.7907, 0.1677], ["O", 0.5341, 0.1273, 0.6763], ["O", 0.1879, 0.8167, 0.7782], ["Ta", 0.7194, 0.6242, 0.0074], ["O", 0.4701, 0.4302, 0.6043], ["O", 0.4704, 0.7529, 0.8337], ["Ta", 0.9003, 0.7278, 0.8117], ["Ta", 0.6278, 0.7409, 0.7611], ["O", 0.2946, 0.6823, 0.9996], ["O", 0.2759, 0.724, 0.3315], ["O", 0.871, 0.7513, 0.4287], ["O", 0.2698, 0.6279, 0.598], ["O", 0.5085, 0.6744, 0.3995], ["O", 0.1269, 0.5725, 0.193], ["O", 0.4747, 0.4282, 0.3872], ["O", 0.4656, 0.025, 0.22], ["O", 0.1215, 0.3384, 0.1676], ["Ta", 0.6544, 0.0692, 0.7669], ["O", 0.1952, 0.2392, 0.9762], ["Ta", 0.786, 0.887, 0.1888], ["Nd", 0.3126, 0.3357, 0.4896], ["O", 0.9557, 0.8623, 0.2316], ["Ta", 0.4133, 0.0335, 0.5771], ["O", 0.8508, 0.5853, 0.8953], ["Ta", 0.4736, 0.4054, 0.2127], ["O", 0.0031, 0.6538, 0.7134], ["O", 0.7309, 0.2105, 0.3914], ["O", 0.8057, 0.9609, 0.3531], ["Ta", 0.0855, 0.162, 0.2913], ["O", 0.9092, 0.3311, 0.0399], ["O", 0.6426, 0.81, 0.2457], ["Ta", 0.554, 0.0565, 0.0898], ["O", 0.6972, 0.5042, 0.4739], ["O", 0.3272, 0.922, 0.9487], ["O", 0.7289, 0.7684, 0.8921], ["O", 0.8982, 0.8955, 0.7753], ["O", 0.7576, 0.0532, 0.6016], ["O", 0.7943, 0.7207, 0.1179], ["O", 0.8143, 0.1342, 0.7874], ["Nd", 0.8733, 0.5843, 0.5383], ["O", 0.6189, 0.1016, 0.9203], ["O", 0.3899, 0.5717, 0.2003], ["Ta", 0.0673, 0.347, 0.9986], ["O", 0.5592, 0.6784, 0.0509], ["O", 0.1056, 0.4898, 0.9448], ["O", 0.1604, 0.3866, 0.6385], ["O", 0.7051, 0.0367, 0.1618], ["O", 0.5838, 0.292, 0.1764], ["O", 0.5555, 0.6262, 0.646], ["O", 0.776, 0.7061, 0.6833]]}, "structure_after_r2scan": {"lattice_angstrom": [[11.71, 0.11, 0.255], [0.11, 10.871, -0.329], [0.255, -0.329, 11.283]], "sites_fractional": [["Nd", 0.8052, 0.3584, 0.8638], ["O", 0.344, 0.2916, 0.2579], ["O", 0.3614, 0.891, 0.4976], ["O", 0.01, 0.3015, 0.8311], ["Ta", 0.2084, 0.9577, 0.8396], ["Ta", 0.5271, 0.6904, 0.2338], ["Ta", 0.4398, 0.8059, 0.9845], ["Ta", 0.2912, 0.2293, 0.0958], ["O", 0.9294, 0.1834, 0.2398], ["O", 0.1655, 0.8282, 0.1592], ["O", 0.0909, 0.8047, 0.4829], ["Ta", 0.5429, 0.4578, 0.7464], ["O", 0.9053, 0.9585, 0.5655], ["O", 0.6589, 0.9199, 0.7317], ["O", 0.6469, 0.5566, 0.8391], ["Ta", 0.9576, 0.8757, 0.4217], ["Ta", 0.1963, 0.6623, 0.4678], ["O", 0.0802, 0.0501, 0.7797], ["Nd", 0.2983, 0.9549, 0.3119], ["O", 0.7196, 0.4515, 0.0385], ["O", 0.5955, 0.5277, 0.2217], ["O", 0.4037, 0.4787, 0.8163], ["O", 0.4069, 0.1353, 0.0275], ["O", 0.053, 0.5696, 0.4556], ["O", 0.0146, 0.7361, 0.9597], ["Nd", 0.7772, 0.3441, 0.2156], ["O", 0.5452, 0.9251, 0.0239], ["O", 0.1025, 0.9787, 0.989], ["Ta", 0.0234, 0.866, 0.0708], ["Ta", 0.9381, 0.0335, 0.7157], ["Nd", 0.2255, 0.5894, 0.7993], ["O", 0.1037, 0.3055, 0.3993], ["O", 0.3007, 0.0204, 0.7169], ["O", 0.8978, 0.408, 0.6541], ["Ta", 0.5574, 0.5337, 0.4763], ["Ta", 0.6893, 0.0923, 0.4441], ["O", 0.0055, 0.1666, 0.6073], ["Ta", 0.034, 0.3212, 0.6691], ["O", 0.2343, 0.5029, 0.3762], ["O", 0.2029, 0.11, 0.1966], ["Ta", 0.2546, 0.678, 0.1593], ["O", 0.6256, 0.3076, 0.7712], ["O", 0.3704, 0.3783, 0.063], ["O", 0.9239, 0.457, 0.3095], ["O", 0.0709, 0.022, 0.3732], ["O", 0.3128, 0.1356, 0.4837], ["Ta", 0.0828, 0.4604, 0.3057], ["O", 0.5399, 0.045, 0.4672], ["O", 0.871, 0.9302, 0.0594], ["O", 0.4014, 0.8004, 0.1706], ["O", 0.5022, 0.1029, 0.6991], ["O", 0.1912, 0.802, 0.7877], ["Ta", 0.719, 0.6175, 0.0054], ["O", 0.4893, 0.4143, 0.5882], ["O", 0.4988, 0.755, 0.8298], ["Ta", 0.9229, 0.705, 0.8134], ["Ta", 0.6546, 0.7505, 0.7591], ["O", 0.3067, 0.6779, 0.9962], ["O", 0.2673, 0.7347, 0.3344], ["O", 0.8684, 0.7418, 0.4266], ["O", 0.2794, 0.6227, 0.5928], ["O", 0.5097, 0.6783, 0.4047], ["O", 0.1266, 0.5787, 0.1906], ["O", 0.4681, 0.4266, 0.3761], ["O", 0.4585, 0.0481, 0.2281], ["O", 0.1159, 0.3333, 0.1673], ["Ta", 0.6427, 0.1057, 0.7658], ["O", 0.1885, 0.2213, 0.9669], ["Ta", 0.7806, 0.8906, 0.199], ["Nd", 0.3116, 0.348, 0.4812], ["O", 0.9485, 0.8576, 0.2401], ["Ta", 0.3969, 0.0343, 0.5753], ["O", 0.8593, 0.5693, 0.8987], ["Ta", 0.4617, 0.4031, 0.1999], ["O", 0.0327, 0.6231, 0.7222], ["O", 0.6986, 0.2337, 0.3694], ["O", 0.7966, 0.9692, 0.365], ["Ta", 0.0701, 0.1666, 0.2942], ["O", 0.9119, 0.3328, 0.041], ["O", 0.6347, 0.816, 0.2506], ["Ta", 0.5537, 0.0874, 0.1044], ["O", 0.7032, 0.4904, 0.4306], ["O", 0.329, 0.9215, 0.9474], ["O", 0.7346, 0.766, 0.8979], ["O", 0.923, 0.8793, 0.7855], ["O", 0.7202, 0.1309, 0.5988], ["O", 0.7899, 0.7133, 0.1223], ["O", 0.8214, 0.1338, 0.7947], ["Nd", 0.8644, 0.5624, 0.5177], ["O", 0.623, 0.1227, 0.9293], ["O", 0.3889, 0.5743, 0.2004], ["Ta", 0.0671, 0.3429, 0.9943], ["O", 0.5618, 0.6783, 0.0502], ["O", 0.1219, 0.4867, 0.9489], ["O", 0.1779, 0.3894, 0.6471], ["O", 0.6967, 0.0397, 0.1732], ["O", 0.5742, 0.2745, 0.1537], ["O", 0.5881, 0.6109, 0.6378], ["O", 0.8035, 0.6877, 0.6872]]}, "run_times": ["r²SCAN and HSE06 on the channel's crystal in our DFT code (4 atoms): 11 s on 16 vCPUs (Intel Xeon).", "melt, quench and vibrations of the glass with PET-MAD, 6 runs (99 atoms): 1,035 to 1,217 s each on 4 vCPUs (Intel Xeon).", "r²SCAN relaxation of the glass in our DFT code, 6 runs (99 atoms): 221 to 870 s each on 16 vCPUs (AMD EPYC, Intel Xeon).", "levels of the glass in our DFT code, once with HSE06 and twice with dielectric-dependent PBE0, 6 runs (99 atoms): 238 to 509 s each on 16 vCPUs (AMD EPYC, Intel Xeon).", "melt and quench of the insulator on the channel with PET-MAD, 10 runs (276 atoms): 773 to 1,729 s each on 16 vCPUs (AMD EPYC, Intel Xeon).", "r²SCAN relaxation of the stack in our DFT code, 10 runs (366 atoms): 447 to 1,585 s each on 16 vCPUs (AMD EPYC, Intel Xeon)."]}